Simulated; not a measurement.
{"formula": "CaScInGa", "space_group": "P4mm", "property": "Bader charges", "method": {"name": "r²SCAN, with Bader's analysis of the density", "program": "our DFT code", "known_error": "In our tests on over 100 crystals, our DFT code's and VASP's mean charges of an element differed by 0.01 e in the median, and by about 0.3 e at most, in perchlorates, where our DFT code's match a calculation with all the electrons."}, "notes": ["A Bader charge is not an oxidation state: in a salt it's usually smaller, and in an alloy it also counts how the atoms share the space.", "Our own script averages the atoms' charges, and gives any maximum of the density on a bond between two like atoms of a non-metal or metalloid to those atoms.", "Electrons between the atoms, as in an electride, count as an atom's unless the density has a maximum there."], "structure": {"cell": {"a": 3.538, "c": 7.391}, "sites": [["Ca", "1a", 0, 0, 0], ["Sc", "1a", 0, 0, 0.4641], ["In", "1b", 0.5, 0.5, 0.7092], ["Ga", "1b", 0.5, 0.5, 0.2626]], "relaxed_in": "r²SCAN", "starting_structure": "a calculated one from the Alexandria database"}, "values": {"mean_charges_e": {"Ca": 1.28, "Sc": 1.39, "In": -1.22, "Ga": -1.45}, "mean_basin_volumes_Å3": {"Ca": 14.9, "Sc": 13.1, "In": 34.3, "Ga": 30.2}}, "ground_state": {"method": "r²SCAN", "program": "our DFT code", "energy_above_hull_meV_per_atom": 91, "magnetic_order": "none"}, "run_times": {"this_property": ["Our DFT code, r²SCAN single point with Bader charges (4 atoms, 2,352 k-points): 26 s on 4 vCPUs (Intel Xeon)."]}}